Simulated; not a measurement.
{"formula": "Ag4SF2", "space_group": "P2/m", "property": "Bader charges", "method": {"name": "r²SCAN, with Bader's analysis of the density", "program": "our DFT code", "known_error": "In our tests on over 100 crystals, our DFT code's and VASP's mean charges of an element differed by 0.01 e in the median, and by about 0.3 e at most, in perchlorates, where our DFT code's match a calculation with all the electrons."}, "notes": ["A Bader charge is not an oxidation state: in a salt it's usually smaller, and in an alloy it also counts how the atoms share the space.", "Our own script averages the atoms' charges, and gives any maximum of the density on a bond between two like atoms of a non-metal or metalloid to those atoms.", "Electrons between the atoms, as in an electride, count as an atom's unless the density has a maximum there.", "The remaining notes are on the crystal's structure and ground state.", "r²SCAN puts Cu's and Ag's filled d levels too high, so such a compound's gap is typically 0.6 to 1.1 eV too narrow, and can close."], "values": {"mean_charges_e": {"Ag": 0.51, "S": -0.58, "F": -0.74}, "mean_basin_volumes_Å3": {"Ag": 18.7, "S": 20.4, "F": 14.2}}, "structure": {"cell": {"a": 6.164, "b": 3.444, "c": 6.342, "beta": 113.33}, "sites": [["Ag", "2m", 0.2718, 0, 0.7962], ["Ag", "2n", 0.324, 0.5, 0.1915], ["S", "1a", 0, 0, 0], ["F", "2n", 0.2852, 0.5, 0.5503]], "relaxed_in": "r²SCAN", "starting_structure": "a calculated one from the Alexandria database"}, "ground_state": {"method": "r²SCAN", "program": "our DFT code", "energy_above_hull_meV_per_atom": 85, "magnetic_order": "none"}, "run_times": {"this_property": ["Our DFT code, r²SCAN single point with Bader charges (7 atoms, 686 k-points): 41 s on 4 vCPUs (Intel Xeon)."]}}